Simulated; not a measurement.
{"material": "amorphous Al₈₀Y₁₂Sc₈ oxide", "family": "amorphous high-κ oxides", "design": {"base": "Al", "second": "Sc", "second_percent": 8, "third": "Y", "third_percent": 12, "fourth": null, "fourth_percent": 0, "nitrogen": 0}, "nominal_atomic_percent": {"Al": 32.0, "O": 60.0, "Sc": 3.2, "Y": 4.8}, "method": "One cell of this glass, which learned potentials quenched from the melt and DFT then relaxed. One cell's values scatter about the glass's. Springs kept the hot anions from pairing. So fast a quench leaves more disorder than a real glass has, and the composition may really crystallise or unmix. VASP then calculated the cells in r²SCAN+rVV10 at one k-point, without spin. A cell counts as relaxed if no force is over 0.15 eV/Å. A learned potential proposes how the ions follow a strain or a field, and directions in which it slides are pinned. That can leave one cell's modulus a fifth too high. The moduli are Voigt's averages, an upper bound. Neighbours are counted within 1.32 times the cation's usual distance to its three nearest anions, and their means are over the cations. The mean bond length averages each kind of bond's median. The formation energy is from the elements' crystals and molecules, whose runs had their own cutoff and k-meshes, with no correction. The electrons' responses are plain r²SCAN's. The spectrum is of independent electrons on a finer mesh, with the empty bands raised by HSE06's shift. Tauc's line is fitted where α is 30,000 to 200,000 per cm, and no gap is given where it ends well below the cells' lowest transitions. The index is at 633 nm, from ε∞ in a finite field, with that spectrum's dispersion.", "check_against_measurements": {"summary": "Against measurements on dense films and bulk glasses of oxides and oxynitrides, this method's mean error, and its root-mean-square error in a change, were: density 1% low and 5% (45 cases); Young's modulus 18% low and 21% (29 cases); index 1% high and 3% (34 cases); dielectric constant κ 3% low and 37% (76 cases); Tauc gap 13% low and 23% (31 cases, and 1 with no value). Over amorphous materials of all sorts, they were 1% high and 2% for 50 bond lengths, and 1% high and 13% for 53 coordination numbers. No formation energy or thermal conductivity was compared.", "properties": {"density": {"bar": "met", "least_change_taken_as_resolved": "12%"}, "Young's modulus": {"bar": "missed, with an error in a change of 21% (23% among films), against a bar of 11% and 64% for predicting no change", "least_change_taken_as_resolved": "26%"}, "refractive index": {"bar": "missed, with an error in a change of 4.1% among films, against a bar of 3.5% and 19% for predicting no change", "least_change_taken_as_resolved": "7%"}, "dielectric constant κ": {"bar": "missed, with an error in a change of 37% (45% among films), against a bar of 15% and 90% for predicting no change", "least_change_taken_as_resolved": "57%"}, "Tauc gap": {"bar": "missed, with an error in a change of 23%, against a bar of 9% and 39% for predicting no change", "least_change_taken_as_resolved": "26%"}, "mean bond length": {"bar": "missed, with an error in a change of 2.7% among films, against a bar of 2% and 22% for predicting no change", "least_change_taken_as_resolved": "4%"}, "mean coordination number": {"bar": "missed, with an error in a change of 13% (15% among films), against a bar of 10% and 69% for predicting no change", "least_change_taken_as_resolved": "17%"}}}, "atoms_in_the_cell": {"Al": 32, "O": 60, "Sc": 3, "Y": 5}, "density_g_per_cm3": 3.558, "youngs_modulus_gpa": 134.783, "mean_coordination": 5.075, "mean_bond_length_angstrom": 1.927, "formation_energy_ev_per_atom": -3.338, "bulk_modulus_gpa": 110.723, "shear_modulus_gpa": 51.955, "failures": [], "structure_from_the_learned_potential": {"cubic_cell_side_angstrom": 10.394, "positions_angstrom": {"Al": [[10.149, 4.359, 8.307], [8.724, 1.051, 7.078], [7.488, 5.833, 9.567], [8.745, 8.333, 3.163], [4.192, 8.953, 9.095], [0.819, 4.897, 3.344], [2.961, 6.986, 5.287], [1.403, 8.754, 3.705], [5.161, 2.197, 2.631], [10.352, 3.126, 0.889], [3.02, 1.616, 4.973], [2.568, 2.781, 1.669], [7.788, 3.187, 9.678], [7.207, 2.574, 4.518], [6.906, 4.674, 6.811], [6.68, 10.227, 2.025], [6.032, 7.929, 4.215], [9.538, 3.728, 5.225], [1.135, 2.082, 6.76], [4.5, 6.468, 0.164], [1.46, 5.394, 0.455], [4.314, 7.953, 2.264], [2.132, 2.356, 9.244], [8.935, 8.493, 7.927], [4.346, 2.45, 7.189], [6.69, 0.3, 9.221], [4.644, 1.762, 10.341], [1.556, 7.026, 8.738], [6.467, 8.007, 7.051], [5.981, 0.359, 5.426], [8.962, 0.376, 10.371], [9.722, 7.713, 0.248]], "O": [[7.208, 9.302, 8.134], [1.509, 0.866, 5.433], [10.284, 4.8, 1.647], [1.496, 1.058, 8.186], [9.232, 1.673, 1.104], [10.075, 9.447, 10.254], [4.914, 6.281, 1.831], [2.653, 8.365, 2.49], [8.859, 2.53, 3.91], [5.465, 3.74, 7.075], [3.838, 2.587, 8.849], [7.553, 7.171, 3.886], [6.1, 9.026, 5.563], [6.169, 6.246, 6.613], [4.463, 1.038, 6.014], [3.516, 2.27, 3.434], [8.529, 7.252, 9.405], [7.384, 10.075, 0.372], [5.382, 0.905, 1.462], [1.318, 3.528, 7.908], [8.874, 7.344, 1.719], [7.885, 4.553, 8.314], [10.151, 8.229, 4.215], [9.595, 9.96, 7.033], [8.366, 1.145, 8.836], [6.136, 3.606, 3.354], [4.819, 7.988, 7.808], [7.267, 1.339, 6.096], [0.803, 10.011, 2.615], [0.928, 2.392, 2.261], [2.871, 2.853, 6.242], [1.642, 3.512, 0.157], [5.733, 8.899, 2.742], [8.224, 7.55, 6.617], [1.516, 6.197, 4.506], [6.356, 2.153, 9.708], [2.752, 1.269, 0.378], [2.32, 4.789, 2.25], [9.766, 2.376, 6.558], [9.587, 3.3, 9.645], [2.337, 8.654, 5.218], [4.43, 7.189, 4.116], [2.39, 6.564, 7.124], [2.426, 8.752, 8.914], [0.918, 3.625, 4.686], [10.076, 5.005, 6.61], [6.164, 1.161, 3.843], [3.692, 5.274, 5.509], [0.509, 5.614, 9.261], [7.621, 4.609, 0.461], [4.269, 8.263, 0.376], [5.769, 6.053, 9.469], [3.012, 5.933, 9.784], [1.048, 7.295, 0.431], [8.254, 9.995, 2.902], [7.737, 3.98, 5.505], [4.322, 3.151, 1.278], [4.909, 0.151, 9.209], [9.539, 5.271, 4.085], [0.212, 7.79, 7.744]], "Sc": [[1.812, 4.694, 6.136], [9.932, 1.105, 2.963], [9.706, 6.766, 5.596]], "Y": [[1.378, 9.545, 7.034], [4.362, 5.7, 7.716], [4.239, 4.902, 3.384], [8.085, 5.347, 2.49], [1.875, 9.505, 0.716]]}}, "structure_relaxed_by_dft": {"cubic_cell_side_angstrom": 10.389, "positions_angstrom": {"Al": [[10.142, 4.359, 8.303], [8.716, 1.063, 7.084], [7.497, 5.818, 9.567], [8.736, 8.33, 3.16], [4.185, 8.944, 9.092], [0.814, 4.898, 3.34], [2.958, 6.984, 5.287], [1.396, 8.748, 3.702], [5.162, 2.205, 2.625], [10.343, 3.125, 0.887], [3.018, 1.613, 4.969], [2.567, 2.782, 1.661], [7.796, 3.164, 9.668], [7.206, 2.574, 4.514], [6.912, 4.673, 6.807], [6.672, 10.227, 2.026], [6.019, 7.922, 4.215], [9.532, 3.729, 5.222], [1.132, 2.086, 6.751], [4.509, 6.449, 0.169], [1.458, 5.397, 0.457], [4.31, 7.947, 2.262], [2.124, 2.366, 9.239], [8.929, 8.494, 7.921], [4.351, 2.442, 7.19], [6.677, 0.299, 9.215], [4.64, 1.77, 10.334], [1.558, 7.02, 8.732], [6.464, 8.004, 7.049], [5.981, 0.357, 5.422], [8.95, 0.374, 10.377], [9.717, 7.704, 0.248]], "O": [[7.204, 9.299, 8.135], [1.497, 0.872, 5.423], [10.271, 4.791, 1.651], [1.499, 1.065, 8.181], [9.224, 1.676, 1.109], [10.064, 9.438, 10.239], [4.921, 6.278, 1.837], [2.653, 8.369, 2.493], [8.86, 2.536, 3.907], [5.477, 3.728, 7.074], [3.829, 2.6, 8.845], [7.536, 7.168, 3.871], [6.094, 9.02, 5.561], [6.174, 6.242, 6.612], [4.459, 1.032, 6.012], [3.515, 2.269, 3.428], [8.528, 7.244, 9.395], [7.373, 10.069, 0.374], [5.382, 0.918, 1.458], [1.319, 3.533, 7.898], [8.88, 7.335, 1.721], [7.898, 4.544, 8.309], [10.141, 8.224, 4.212], [9.587, 9.964, 7.032], [8.36, 1.151, 8.841], [6.142, 3.609, 3.349], [4.815, 7.977, 7.808], [7.269, 1.341, 6.089], [0.793, 9.999, 2.606], [0.929, 2.391, 2.257], [2.876, 2.846, 6.24], [1.641, 3.521, 0.155], [5.722, 8.901, 2.743], [8.223, 7.554, 6.609], [1.513, 6.191, 4.507], [6.346, 2.15, 9.693], [2.747, 1.279, 0.381], [2.312, 4.795, 2.243], [9.76, 2.382, 6.559], [9.598, 3.283, 9.631], [2.323, 8.646, 5.219], [4.415, 7.189, 4.114], [2.387, 6.548, 7.123], [2.419, 8.743, 8.909], [0.916, 3.619, 4.685], [10.066, 5.001, 6.606], [6.164, 1.163, 3.838], [3.693, 5.27, 5.508], [0.511, 5.611, 9.254], [7.632, 4.589, 0.462], [4.261, 8.247, 0.375], [5.779, 6.036, 9.47], [3.013, 5.934, 9.782], [1.049, 7.29, 0.434], [8.251, 9.997, 2.899], [7.736, 3.981, 5.498], [4.318, 3.162, 1.274], [4.896, 0.151, 9.205], [9.539, 5.276, 4.09], [0.212, 7.781, 7.727]], "Sc": [[1.815, 4.692, 6.129], [9.937, 1.106, 2.975], [9.721, 6.77, 5.609]], "Y": [[1.375, 9.546, 7.034], [4.362, 5.687, 7.715], [4.238, 4.897, 3.38], [8.074, 5.334, 2.497], [1.876, 9.494, 0.716]]}}, "run_times": ["melt and quench on the learned potential PET-MAD-S 1.6 (with VASP's single points, to correct its pressure), 6 runs (100 atoms): 5,912 to 10,667 s each on 4 vCPUs (AMD EPYC).", "r²SCAN+rVV10 relaxation in VASP, 6 runs (100 atoms): 298 to 486 s each on 16 vCPUs (AMD EPYC, Intel Xeon).", "r²SCAN response to a field in VASP, 4 runs (100 atoms): 882 to 1,524 s each on 16 vCPUs (AMD EPYC, Intel Xeon).", "r²SCAN+rVV10 force constants in VASP, 4 runs (100 atoms): 477 to 748 s each on 16 vCPUs (AMD EPYC).", "r²SCAN+rVV10 elastic constants in VASP, 6 runs (100 atoms): 839 to 1,272 s each on 16 vCPUs (AMD EPYC, Intel Xeon).", "HSE06 levels in VASP, 4 runs (100 atoms): 109 to 218 s each on 16 vCPUs (AMD EPYC, Intel Xeon).", "r²SCAN optical spectrum in VASP, 4 runs (100 atoms): 383 to 619 s each on 16 vCPUs (AMD EPYC, Intel Xeon)."]}